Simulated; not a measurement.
{"formula": "Ag2SnSe2S", "space_group": "Cmc2_1", "property": "dielectric response", "method": {"name": "r²SCAN perturbation theory for the field, and r²SCAN+rVV10 finite displacements for the vibrations, at 0 K", "program": "dft"}, "notes": ["The indices and the reflectance, at normal incidence, hold well below the gap and above the vibrations, and the polarisability is by Clausius and Mossotti's relation. A single permittivity is a mean over directions, and the single index and the reflectance follow from the mean electronic permittivity. The principal indices are listed lowest first, and the birefringence is their spread.", "Tensors have x along a and y in the plane of a and b, and a Born tensor is that of the atom at its site's listed position, with a row for each direction of the field.", "The listed frequencies are harmonic, at Γ and transverse, with each degenerate set given once. Stability away from Γ wasn't calculated.", "The static permittivity is for a cell that keeps its shape, so it leaves out any part from a piezoelectric strain.", "The remaining notes are on the crystal's structure and ground state.", "The ground state's two gaps alone don't show whether spin–orbit coupling has inverted the bands.", "r²SCAN+rVV10 puts Cu's and Ag's filled d levels too high, so such a compound's gap is typically 0.6 to 1.1 eV too narrow, and can close."], "caution": "Some of these results are doubtful; see the notes after them.", "values": {"static_permittivity": 12.4, "electronic_permittivity": 9.41, "ionic_permittivity": 2.95, "refractive_index": 3.07, "principal_refractive_indices": [2.947, 3.061, 3.188], "birefringence": 0.24, "reflectance_below_the_gap": 0.258, "electronic_polarisability_Å3_per_formula_unit": 27.5, "static_permittivity_tensor": [[11.1, 0, 0], [0, 12.1, 0], [0, 0, 13.8]], "electronic_permittivity_tensor": [[8.69, 0, 0], [0, 9.37, 0], [0, 0, 10.2]], "born_charges_e": [{"site": "Ag", "mean": 1.17, "tensor": [[1.12, 0.03, -0.02], [0.18, 1.18, 0.04], [-0.19, 0.15, 1.21]]}, {"site": "Sn", "mean": 3.15, "tensor": [[2.98, 0, 0], [0, 3.05, 0.5], [0, -0.34, 3.44]]}, {"site": "Se", "mean": -1.62, "tensor": [[-2.03, 0.3, 0.25], [0.42, -1.49, -0.16], [0.15, -0.03, -1.35]]}, {"site": "S", "mean": -2.25, "tensor": [[-1.14, 0, 0], [0, -2.43, -1.43], [0, -1.24, -3.16]]}], "infrared_active_frequencies_cm-1": [25, 31, 36, 40, 52, 57, 71, 83, 97, 116, 132, 143, 146, 146, 156, 162, 165, 197, 219, 223, 258, 266, 281, 299, 304], "permittivity_that_each_adds": [0.08, 0.0, 0.06, 0.02, 0.02, 0.04, 0.01, 0.3, 0.01, 0.0, 0.01, 0.06, 0.54, 0.37, 0.03, 0.0, 0.01, 0.21, 0.07, 0.0, 0.22, 0.23, 0.0, 0.31, 0.34], "other_optical_frequencies_cm-1": [22, 36, 53, 92, 146, 152, 199, 257], "highest_polar_longitudinal_frequency_cm-1": 321}, "structure": {"cell": {"a": 12.493, "b": 7.324, "c": 6.826}, "sites": [["Ag", "8b", 0.1465, 0.1598, 0], ["Sn", "4a", 0, 0.3315, 0.4779], ["Se", "8b", 0.1699, 0.178, 0.3801], ["S", "4a", 0, 0.3517, 0.8466]], "relaxed_in": "r²SCAN+rVV10", "starting_structure": "a calculated one from the Alexandria database"}, "ground_state": {"method": "r²SCAN+rVV10", "program": "dft", "energy_above_hull_meV_per_atom": 39, "magnetic_order": "none"}, "notes_on_the_results": {"notes": ["The least direct gap is only 0.32 eV in r²SCAN, whose gaps are usually too narrow, so the electronic permittivity and the figures that follow from it may be too large. In our tests r²SCAN's ε∞ was 7% above measurement in GaAs, but 29% in Cu₂O, whose band edge has d states.", "Of the 2.95 that the ions add to the mean permittivity, 0.54 comes from the vibration at 146 cm⁻¹ (kinetic energy 67% Se and 29% Ag), 0.37 from that at 146 cm⁻¹ (71% Se and 24% Ag) and 0.34 from that at 304 cm⁻¹ (87% S and 12% Sn). The lowest vibration that adds 0.1 or more is at 83 cm⁻¹ (81% Ag), and adds 0.30. The polar vibrations' mean frequency, weighted by what each adds and taken over inverse squares, is 120 cm⁻¹. That leaves out those under 36 cm⁻¹, which together add only 0.08.", "The lowest optical vibration's kinetic energy is 73% Ag and 21% Se, and the highest one's 87% S and 12% Sn.", "Spin–orbit coupling may invert the bands, and these values, which leave it out, could then be far off.", "With so narrow a gap the electronic permittivity can be far off."], "on_the_method": {"known_error": "In our tests against measurements, in r²SCAN, electronic permittivities over 5, in transition metals' compounds, were typically 16% too high (12 crystals), and static ones under 20 in those compounds were 13% off (10, mostly measured at room temperature)."}}, "run_times": {"this_property": ["r²SCAN+rVV10 finite-difference Γ-point phonons with their ground state (12 atoms, 120 k-points): 3.8 min on 16 vCPUs (AMD EPYC).", "r²SCAN DFPT permittivity and Born charges with their ground state (12 atoms, 120 k-points, further k-points of its own for the field's response): 4.3 min on 16 vCPUs (Intel Xeon).", "Together these used 2.2 vCPU-hours."]}}